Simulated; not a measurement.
{"formula": "K3AgPu2O9", "space_group": "P-3m1", "property": "electric field gradients and quadrupole couplings", "method": {"name": "r²SCAN+U (U = 1 eV on Pu)", "program": "dft", "known_error": "In our tests on 74 crystals, none a known magnet or with a U, 83 quadrupole couplings lay typically 10% from the measured ones, but small ones can be far off, and in four salts with nearly degenerate d orbitals Fe's Mössbauer splittings were mostly 1.6 to 3 times too large."}, "notes": ["The gradients are for atoms at rest. Vzz is the tensor's principal value of largest size. A coupling is the size of eQVzz/h, for the isotope's tabulated quadrupole moment Q (Stone, IAEA, INDC(NDS)-0833, 2021). A site's number counts its element's sites in the structure's order.", "Spin–orbit coupling is left out, which can move the gradients at and beside Pu. In our tests it moved some heavy elements' by next to nothing, and Bi's in Bi₂Se₃ by over half.", "The gradients are those of the magnetic state, whose order, uneven filling of the orbitals or slight distortion can give a site a gradient or an asymmetry that the structure's symmetry forbids. Where it makes a site's atoms differ, the largest is given. An NQR line leaves out the hyperfine field of that order, which would split it.", "The remaining notes are on the crystal's structure and ground state.", "With spin–orbit coupling a gap in r²SCAN+U is usually too narrow, so it needn't be nearer the real one than the gap without.", "r²SCAN+U can choose the wrong magnetic order, or give one to a crystal that really has none."], "caution": "The crystal's structure or ground state is in some doubt; see the notes after the results.", "structure": {"cell": {"a": 5.969, "c": 7.382}, "sites": [["K", "1a", 0, 0, 0], ["K", "2d", "1/3", "2/3", 0.3498], ["Ag", "1b", 0, 0, 0.5], ["Pu", "2d", "1/3", "2/3", 0.8353], ["O", "3e", 0.5, 0, 0], ["O", "6i", 0.1798, 0.8202, 0.686]], "relaxed_in": "r²SCAN+U (U = 1 eV on Pu)", "starting_structure": "a calculated one from the Alexandria database"}, "values": {"sites": {"K1": {"Vzz_1e21_V_per_m2": -0.39, "asymmetry": 0.0, "Vzz_axis": "along c", "isotope": "39K", "quadrupole_coupling_size_MHz": 0.566, "highest_NQR_line_MHz": 0.283}, "K2": {"Vzz_1e21_V_per_m2": 0.2, "asymmetry": 0.0, "Vzz_axis": "along c", "isotope": "39K", "quadrupole_coupling_size_MHz": 0.292, "highest_NQR_line_MHz": 0.146}, "Ag": {"Vzz_1e21_V_per_m2": -0.193, "asymmetry": 0.0}, "Pu": {"Vzz_1e21_V_per_m2": null}, "O1": {"Vzz_1e21_V_per_m2": 7.35, "asymmetry": 0.03, "isotope": "17O", "quadrupole_coupling_size_MHz": 4.55, "highest_NQR_line_MHz": 1.37}, "O2": {"Vzz_1e21_V_per_m2": 7.0, "asymmetry": 0.02, "isotope": "17O", "quadrupole_coupling_size_MHz": 4.33, "highest_NQR_line_MHz": 1.3}}}, "ground_state": {"method": "r²SCAN+U", "program": "dft", "energy_above_hull_meV_per_atom": 74, "magnetic_order": "antiferromagnetic"}, "notes_on_the_results": {"notes": ["In 10²¹ V/m², Vzz comes out as +11.9 (asymmetry 0.00) at Pu. That isn't given as a value, since the f shell may be partly filled, and this calculation can't be relied on for which of its orbitals are filled.", "The remaining notes are on the crystal's structure and ground state.", "The ground state's moments on plutonium are the spins alone, without the orbital moments that spin–orbit coupling brings. The real moments on plutonium, and their order, may be quite different, or they may vanish.", "The electrons with a U may settle in several states, and this is the lowest that a search found in this cell."]}, "run_times": {"this_property": ["r²SCAN+U single point with electric field gradients (15 atoms, 240 k-points, spin-polarised): 39 s on 16 vCPUs (Intel Xeon)."]}}